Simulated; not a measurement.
{"formula": "LiAc3Ti2O9", "space_group": "P-3m1", "property": "effective masses", "method": {"name": "r²SCAN without spin–orbit coupling or phonons, as the bare bands' conductivity masses, averaged over each edge's carriers at 300 K", "program": "The DFT code and BoltzTraP2 26.3.1", "known_error": "In our tests against HSE06 with spin–orbit coupling, r²SCAN's mean masses were 8% off for the electrons of 12 semiconductors and 13% off for the holes of nine, which were mostly too light."}, "notes": ["A carrier's mass is the harmonic mean over directions.", "The distance to the next band is the least at one k-point, among the states within 0.1 eV of the edge.", "Spin–orbit coupling on its heavy atoms can change the masses markedly.", "Spin–orbit coupling splits a degenerate valence top, and can make the holes' density-of-states mass lighter.", "The remaining notes are on the crystal's structure and ground state.", "In a wide-gap oxide of Ti, V, Nb, Ta, Mo or W, the gap in r²SCAN is typically 0 to 15% below the measured edge of absorption, by our tests."], "values": {"electron_mass_mₑ": 1.5, "electron_masses_by_direction_mₑ": {"in the ab plane": 1.4, "along c": 1.7}, "electron_density_of_states_mass_mₑ": 2.2, "effective_density_of_conduction_states_at_300_K_per_cm3": 8.4e+19, "conduction_bottom_at": "Γ", "distance_to_the_next_conduction_band_eV": 0.05, "hole_mass_mₑ": 1.8, "hole_masses_by_direction_mₑ": {"in the ab plane": 1.5, "along c": 2.7}, "hole_density_of_states_mass_mₑ": 3.4, "effective_density_of_valence_states_at_300_K_per_cm3": 1.6e+20, "valence_top_at": "Γ", "distance_to_the_next_valence_band_eV": 0.0}, "structure": {"cell": {"a": 5.599, "c": 6.893}, "sites": [["Li", "1a", 0, 0, 0], ["Ac", "1b", 0, 0, 0.5], ["Ac", "2d", "1/3", "2/3", 0.159], ["Ti", "2d", "1/3", "2/3", 0.6773], ["O", "3f", 0.5, 0, 0.5], ["O", "6i", 0.1714, 0.8286, 0.8258]], "relaxed_in": "r²SCAN", "starting_structure": "a calculated one from the Alexandria database"}, "ground_state": {"method": "r²SCAN", "program": "dft", "energy_above_hull_meV_per_atom": 0, "magnetic_order": "none"}, "notes_on_the_results": {"notes": ["Two bands meet at the valence top, to within 5 meV."]}, "run_times": {"this_property": ["r²SCAN single point with band energies, 2 runs (15 atoms, 4×4×4 k-mesh): 11 s (bands at 1 k-point) and 22 s (bands at 38 k-points) on 4 vCPUs (Intel Xeon).", "r²SCAN single point with band energies, 5 runs (15 atoms, 4×4×4 k-mesh): from 15 s (bands at 157 k-points) to 24 s (bands at 254 k-points) on 16 vCPUs (Intel Xeon), summing to 96 s.", "BoltzTraP2, band interpolation and Boltzmann transport (15 atoms, 8 bands, 642 irreducible k-points): 18 s on 4 vCPUs (AMD EPYC).", "Together these used 29 vCPU-minutes."]}}